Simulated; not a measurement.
{"formula": "CuIn5", "space_group": "I4/mcm", "property": "Bader charges", "method": {"name": "r²SCAN, with Bader's analysis of the density", "program": "our DFT code", "known_error": "In our tests on over 100 crystals, our DFT code's and VASP's mean charges of an element differed by 0.01 e in the median, and by about 0.3 e at most, in perchlorates, where our DFT code's match a calculation with all the electrons."}, "notes": ["Sites are numbered by element in the order of the structure's list, and are given only where an element's atoms differ by 0.05 e or more.", "A Bader charge is not an oxidation state: in a salt it's usually smaller, and in an alloy it also counts how the atoms share the space.", "Our own script averages the atoms' charges, and gives any maximum of the density on a bond between two like atoms of a non-metal or metalloid to those atoms.", "Electrons between the atoms, as in an electride, count as an atom's unless the density has a maximum there."], "values": {"mean_charges_e": {"Cu": -0.32, "In": 0.06}, "charges_of_unlike_sites_e": {"In1": 0.02, "In2": 0.07}, "mean_basin_volumes_Å3": {"Cu": 16.5, "In": 24.7}}, "structure": {"cell": {"a": 7.006, "c": 11.401}, "sites": [["Cu", "4a", 0, 0, 0.25], ["In", "4c", 0, 0, 0], ["In", "16l", 0.1542, 0.6542, 0.1421]], "relaxed_in": "r²SCAN", "starting_structure": "a calculated one from the Alexandria database"}, "ground_state": {"method": "r²SCAN", "program": "our DFT code", "energy_above_hull_meV_per_atom": 63, "magnetic_order": "none"}, "run_times": {"this_property": ["Our DFT code, r²SCAN single point with Bader charges (12 atoms, 7×7×7 k-mesh): 48 s on 4 vCPUs (Intel Xeon)."]}}